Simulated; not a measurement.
{"formula": "MgFe2SbO6", "space_group": "P1", "property": "band gap", "method": {"name": "HSE06, without phonons or spin–orbit coupling, but for the values that name the coupling", "program": "dft", "known_error": "In our tests on 44 magnetic insulators of 3d metals, HSE06 missed the measured gap, mostly an edge of absorption, by 0.7 eV on average, and was usually too wide."}, "notes": ["The least direct gap is taken within one spin.", "HSE06's band edges were sought on its k-mesh, at points where the ground state's bands lie at or near their edges, and where its own levels pointed to a narrower gap. So a place that symmetry doesn't fix is usually taken from those bands, and is only rough.", "That is with the moments along c, and is only an estimate, since a magnet's band edges may be other states in the two methods.", "Coordinates of k are in the reciprocal axes of the conventional cell.", "The remaining notes are on the crystal's structure and ground state.", "r²SCAN+U can choose the wrong magnetic order, or give one to a crystal that really has none.", "With a U, an order of the d orbitals can distort a crystal far more than it really does."], "caution": "The crystal's structure or ground state is in some doubt; see the notes after the results.", "structure": {"cell": {"a": 5.172, "b": 5.215, "c": 5.487, "alpha": 61.87, "beta": 62.41, "gamma": 60.36}, "sites": [["Mg", "1a", 0, 0, 0], ["Fe", "1a", 0.2135, 0.2055, 0.3613], ["Fe", "1a", 0.7096, 0.7097, 0.8688], ["Sb", "1a", 0.5047, 0.5047, 0.4846], ["O", "1a", 0.1153, 0.7743, 0.6918], ["O", "1a", 0.3134, 0.6106, 0.1888], ["O", "1a", 0.4134, 0.1139, 0.6874], ["O", "1a", 0.6157, 0.8828, 0.1936], ["O", "1a", 0.7769, 0.415, 0.696], ["O", "1a", 0.8898, 0.305, 0.1978]], "relaxed_in": "r²SCAN+U (U = 2.5 eV on Fe)", "starting_structure": "a calculated one from the Alexandria database"}, "values": {"band_gap_eV": 1.45, "gap_type": "between opposite spins", "valence_top_at": "near k = (0.36, 0.5, 0.23)", "conduction_bottom_at": "near k = (0.13, 0.55, 0.05)", "least_direct_gap_eV": 2.2, "least_direct_gap_at": "Γ", "band_gap_with_spin_orbit_eV": 1.44, "sizes_of_the_largest_moments_within_atomic_spheres_μB": {"Fe": 3.99}}, "ground_state": {"method": "r²SCAN+U", "program": "dft", "energy_above_hull_meV_per_atom": 43, "band_gap_eV": 0.96, "band_gap_with_spin_orbit_eV": 0.95, "magnetic_order": "ferrimagnetic"}, "notes_on_the_results": {"notes": ["The valence top is in the majority spin, and the conduction bottom in the other.", "The gap with spin–orbit coupling is HSE06's, less the 0.01 eV that the coupling takes from the gap in r²SCAN+U on this structure.", "The remaining notes are on the crystal's structure and ground state.", "The crystal's structure is within 0.1 Å of space group R3.", "The crystal's relaxation began in space group R3 with 10 atoms in the primitive cell, and didn't keep that symmetry."]}, "run_times": {"this_property": ["HSE06 single point with band energies, 2 runs (10 atoms, 4×4×4 k-mesh, bands at 4 k-points, spin-polarised): 39 to 42 s each on 16 vCPUs (AMD EPYC).", "PBEsol+U single point, 2 runs (10 atoms, 3×3×3 k-mesh, spin-polarised): 6 to 9 s each on 4 vCPUs (AMD EPYC).", "PBEsol+U search for the lowest filling of the orbitals (10 atoms, 3×3×3 k-mesh, spin-polarised, light settings): 36 s on 4 vCPUs (AMD EPYC).", "Together these used 25 vCPU-minutes."]}}